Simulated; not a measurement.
{"material": "amorphous Ti₆₉Al₂₅B₆", "nominal_atomic_percent": {"Al": 25.0, "B": 6.0, "Ti": 69.0}, "how_its_cells_were_made": "The learned potential PET-MAD-S 1.6 cooled 6 melts of about 100 atoms (starting temperature 2900 to 3100 K) at 79 to 250 K/ps, with its pressure corrected to DFT's, to 45% of their starting temperature, and then to 300 K in a few ps. VASP, in r²SCAN at one k-point, without spin, then relaxed each glass's atoms and volume at 0 K. So fast a quench leaves more disorder than a real glass has, and the composition may really crystallise or unmix.", "cell": "Number 3 of 6. One cell's values scatter about the glass's.", "atoms_in_the_cell": {"Al": 24, "B": 6, "Ti": 67}, "structure": {"method": "A learned potential's quench, relaxed in r²SCAN by VASP.", "cubic_cell_side_angstrom": 11.62, "positions_angstrom": {"Al": [[8.88, 11.03, 5.11], [11.2, 7.97, 3.97], [10.66, 0.37, 7.33], [10.34, 1.69, 5.08], [2.34, 5.76, 9.69], [9.52, 5.09, 9.6], [0.27, 1.42, 9.38], [1.93, 8.65, 5.3], [11.04, 5.32, 5.3], [6.17, 10.62, 8.44], [2.35, 11.25, 5.11], [4.06, 7.35, 4.93], [2.93, 7.83, 11.2], [7.2, 9.74, 3.39], [0.02, 3.16, 1.67], [8.41, 5.68, 4.3], [5.6, 10.85, 11.0], [3.28, 3.66, 10.95], [3.96, 6.33, 1.84], [8.36, 3.44, 5.85], [8.54, 7.81, 2.25], [10.08, 8.78, 0.16], [5.97, 2.64, 6.4], [4.08, 4.89, 4.12]], "B": [[6.04, 8.38, 5.28], [5.26, 1.99, 2.45], [9.63, 1.42, 8.98], [11.17, 9.57, 8.12], [1.42, 11.39, 10.3], [0.95, 3.99, 6.46]], "Ti": [[1.67, 6.24, 3.62], [0.84, 8.0, 1.43], [6.12, 5.83, 6.04], [0.71, 9.27, 10.28], [4.53, 9.97, 4.19], [0.05, 5.64, 8.03], [3.03, 1.29, 9.48], [6.9, 8.14, 7.51], [7.99, 0.88, 7.34], [9.47, 4.29, 0.54], [7.95, 3.11, 8.6], [6.84, 5.77, 8.81], [11.5, 11.2, 0.67], [1.69, 1.59, 0.16], [11.4, 10.35, 5.41], [10.63, 3.18, 7.57], [0.48, 0.91, 3.2], [7.05, 1.15, 4.15], [1.66, 5.38, 0.97], [6.44, 3.7, 3.79], [9.41, 3.46, 3.23], [7.8, 9.37, 10.19], [5.07, 5.99, 10.91], [7.53, 5.22, 1.76], [5.22, 4.08, 1.35], [8.99, 6.02, 7.06], [1.18, 3.49, 4.23], [1.22, 10.06, 2.95], [8.93, 9.87, 7.58], [2.2, 6.04, 6.43], [3.36, 3.46, 6.27], [3.08, 0.48, 2.37], [1.8, 3.45, 8.4], [6.12, 7.0, 3.34], [10.7, 5.89, 2.31], [8.22, 10.69, 0.88], [4.25, 9.22, 6.86], [8.53, 8.21, 5.18], [11.58, 6.6, 10.92], [6.4, 10.67, 5.86], [5.9, 8.57, 0.97], [7.76, 0.74, 10.3], [1.44, 10.86, 7.87], [4.14, 1.68, 4.45], [3.36, 8.75, 2.32], [4.61, 1.57, 0.24], [6.82, 3.89, 10.84], [5.65, 11.38, 2.04], [5.35, 8.36, 9.87], [7.3, 2.3, 1.36], [4.76, 4.09, 8.67], [9.42, 0.97, 2.43], [1.24, 1.66, 6.37], [4.35, 6.7, 8.08], [7.95, 6.85, 11.25], [2.97, 10.57, 0.26], [1.83, 8.12, 8.21], [10.1, 10.01, 2.8], [3.02, 3.2, 2.2], [4.08, 0.65, 7.0], [11.16, 7.83, 6.63], [9.91, 2.0, 11.22], [5.68, 1.58, 9.05], [3.45, 10.29, 9.27], [0.29, 3.94, 10.61], [9.81, 7.87, 9.12], [10.2, 10.89, 9.81]]}}, "density": {"method": "The volume that VASP's r²SCAN gave after the learned potential's quench.", "known_error": "Against 31 measured amorphous metals it was 3% high on average, and its root-mean-square error in a change was 9%.", "g_per_cm3": 4.15}, "resistivity": {"method": "Calculated by the Kubo–Greenwood formula, in r²SCAN without spin, by our plane-wave PAW DFT code, at 500 eV on a shifted 3×3×3 mesh. The formula's delta function is broadened to a half-width of 0.1 eV at 1/e of its height. The conductivity is averaged over the axes. The structure is VASP's relaxed one, with no thermal motion, so the temperature enters only by the Fermi function. Spin–orbit coupling, localisation beyond the cell, and a real sample's impurities, voids and surfaces are left out.", "known_error": "It narrowly missed our bar on 93 measured amorphous metals with under 40% of Mn, Fe and Co. It was about 10% low on average, and the root-mean-square error of the logarithm was 26% (32% among films), against 53% for one constant. By a split made afterwards, the 71 that are based on transition metals give 21% against 28%, with 83% of clearly different pairs in the right order, where our bar is 85%. All ten that measure over 300 µΩ cm came out at 0.4 to 0.7 of that. Only one of the 93 held nitrogen, and none was a boride or phosphide of an early transition metal.", "cautions": ["Some of these results are doubtful; see the notes after them."], "at_300_k_microohm_cm": 214.0, "at_other_broadenings_microohm_cm": {"0.05 eV": 218.0, "0.2 eV": 203.0, "0.4 eV": 188.0}, "notes_on_the_results": {"cautions": ["In this cell, the program found no broadening at which the conductivity is level at 300 K.", "The ten checked alloys that were calculated at over 200 µΩ cm came out at 0.5 to 1.4 of their measured values, and mostly too low."]}}, "density_of_states": {"method": "Our sums over the same levels, in r²SCAN without spin, by our plane-wave PAW DFT code, each broadened by exp(−x²/s²) with s = 0.15 eV, and counting both spins.", "known_error": "It wasn't checked against measurements. A measured Sommerfeld coefficient is larger than the bare one, by the electrons' coupling to vibrations and spins.", "at_the_fermi_level_per_ev_and_atom": 0.92}, "run_times": ["r²SCAN ground state and Kubo–Greenwood sums in our DFT code (97 atoms): 210 s on 16 vCPUs (AMD EPYC)."]}